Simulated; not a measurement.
{"material": "amorphous SiO₂/largely crystalline HfO₂ with an oxide layer of 50% B and 50% Dy", "family": "dipole layers between amorphous silica and largely crystalline hafnia", "design": {"dopant": "B", "codopant": "Dy", "share": 50}, "added_cations_1e14_per_cm2": {"B": 3.63, "Dy": 3.63}, "method": "Learned potentials made this structure. NEP89 quenched the two films, and PET-MAD relaxed them, and then, with every mass set to 25 u, melted the middle of the stack at 5000 K, held it at 3200 K for 4.5 ps, cooled it to 1400 K in 9 ps and then to 100 K, and relaxed it. r²SCAN in our DFT code at 500 eV (PAW, Γ point, dipole correction) then relaxed it for up to 12 steps, towards 0.12 eV/Å. Atoms tagged 0 stayed where the potentials put them, and those tagged 2 moved as one body. The undoped stacks' and crystalline oxides' values were calculated beforehand in our DFT code, with the same PAW files. A threshold shift is the vacuum step of a blank, which is the same stack with a layer of HfO₂, less this stack's. The learned potential is poor for open 4f shells, so it melted Y in place of Dy, and only the DFT relaxation tells the two apart. There Dy is trivalent, with its 4f electrons held in the core, so their levels are left out of the gap.", "check_against_measurements": "This method missed its check: for six elements, differences between mean shifts were 0.32 V off, where 0.25 was allowed and predicting no change gives 0.44. That supports a large change's direction, and not its size. The other quantities are unchecked. No measured shift was compared for B. Measured with Dy alone, in other stacks: about −0.25 V from a 1 nm cap, of which an unknown share reached the interface (Van Elshocht et al., Journal of Vacuum Science and Technology B 27, 209, 2009).", "limits": "There is no silicon channel, gate metal or fixed charge, and the layer was put at the interface by hand. The potentials have no explicit long-range electrostatics. PET-MAD's energies favour large dipoles more than r²SCAN's do, so it probably exaggerates differences between layers. The slab's free faces can set its gap. The melt's height is fixed by an assumed volume for each oxide, which the added thickness mostly repeats.", "note": "This is one small glass. Its step scatters from glass to glass by 0.6 to 1.2 V, depending on the layer, so only the mean of many is a prediction. A state's shares are as our DFT code divides it among the atoms, and another division would give other shares.", "caution": "Some of these results are doubtful; see the notes after them.", "zero_of_the_shifts": "The blank only adds HfO₂ to HfO₂, which should shift nothing, yet its vacuum step lies 0.26 ± 0.05 V from that of the stack with no layer, for an unknown cause. So the zero of these shifts is unsure by about that much, and those from the blank were mostly more negative than the measured ones.", "threshold_shift_of_all_cells_V": {"mean": -0.361, "standard_error": 0.077, "cells": 128, "mean_from_the_stack_with_no_layer": -0.097}, "r2SCAN": {"vacuum_step_hafnia_less_silica_eV": -1.332, "slab_gap_eV": 3.468, "highest_filled_state_shares": {"Si": 0.0, "O": 0.94, "Hf": 0.06, "Dy": 0.0, "B": 0.0}, "lowest_empty_state_shares": {"Si": 0.0, "O": 0.42, "Hf": 0.58, "Dy": 0.0, "B": 0.0}, "threshold_shift_V": 0.172, "largest_force_left_eV_per_angstrom": 0.883, "dopants": {"B": {"effective_coordination_number": 2.99, "oxygen_bond_angstrom": 1.374, "share_of_its_oxygens_on_Si": 0.18, "share_of_its_oxygens_on_Hf": 0.64}, "Dy": {"effective_coordination_number": 5.08, "oxygen_bond_angstrom": 2.253, "share_of_its_oxygens_on_Si": 0.32, "share_of_its_oxygens_on_Hf": 0.63}}, "Si_O_Si_bridges": 44, "oxygens_on_one_Si": 8, "O_O_bonds": 0}, "structure_from_the_learned_potentials": {"cell_angstrom": [10.5, 10.5, 29.0], "elements": "Si Si O O Si O Si O Si Si O O O O O O Si O O Si O O Si O O O O O Si O O O O Si O O Si Si O O Si O Si Si O O Si Si O O O O O O Si O O O O O O O Si O O Si O Si Si O O Si O O O O O O Hf O Hf O O O Hf O O O O O O O Hf O O Hf O O O Hf O Hf Hf Hf Hf O Hf O Hf Hf O Hf O O O O O Hf O O Hf Hf O O Hf Hf O O O O O O O O O Hf Hf O O O Hf O Hf Hf O O Dy O O B O Dy O Dy O O O B O B O O B Dy", "tags": "01010000111000011101111001001111111001100001110001010110001110011110111022211112211121111122122211112122122121122121211221212111121112221121111211111111111111111111", "positions_angstrom": [[4.026, 0.804, 6.252], [8.121, 4.511, 11.28], [7.85, 9.579, 5.406], [8.14, 5.651, 10.076], [6.425, 9.243, 6.164], [7.815, 1.216, 8.62], [9.622, 6.257, 6.082], [5.628, 2.714, 8.9], [5.159, 7.715, 11.167], [2.833, 2.49, 10.692], [1.843, 5.502, 12.147], [0.784, 2.546, 5.562], [5.471, 4.987, 5.613], [0.204, 5.222, 5.381], [9.85, 6.064, 7.7], [6.26, 7.549, 9.952], [6.84, 1.993, 9.692], [1.952, 10.021, 9.758], [6.724, 6.075, 7.674], [6.777, 6.158, 9.302], [10.35, 4.065, 9.542], [3.63, 3.841, 10.356], [10.447, 3.043, 10.777], [9.876, 7.841, 5.735], [8.093, 5.905, 5.572], [4.676, 9.276, 11.143], [2.8, 4.302, 5.501], [1.184, 4.244, 7.574], [7.05, 6.519, 13.458], [6.209, 0.868, 10.66], [1.502, 6.132, 9.509], [2.248, 2.038, 9.266], [10.116, 5.238, 14.989], [4.727, 4.023, 9.179], [5.694, 5.1, 9.82], [3.598, 0.368, 7.786], [8.024, 10.09, 8.53], [2.25, 6.508, 10.975], [5.902, 7.314, 12.585], [4.524, 2.376, 6.096], [1.084, 0.961, 5.865], [5.212, 10.276, 5.78], [9.383, 9.387, 5.976], [9.251, 0.164, 11.174], [9.588, 3.956, 11.875], [3.83, 1.438, 11.396], [1.238, 4.073, 5.962], [2.177, 0.593, 8.575], [4.113, 4.438, 7.753], [5.458, 0.173, 13.127], [6.049, 7.687, 5.766], [3.872, 6.771, 10.843], [2.629, 0.649, 5.384], [8.369, 9.791, 10.082], [6.057, 0.993, 14.395], [6.734, 9.429, 7.766], [9.28, 9.691, 7.581], [1.032, 0.646, 7.452], [7.533, 3.143, 10.617], [9.895, 1.554, 10.499], [1.713, 7.952, 11.391], [10.432, 10.447, 5.283], [4.257, 4.004, 6.196], [7.07, 2.172, 14.062], [7.426, 5.186, 12.568], [1.526, 9.527, 11.277], [10.433, 9.647, 11.465], [0.467, 5.274, 8.594], [5.018, 0.3, 11.591], [8.3, 7.372, 13.993], [2.172, 10.312, 12.508], [6.55, 6.152, 6.079], [5.226, 9.844, 22.905], [7.692, 8.425, 21.562], [2.676, 9.968, 23.018], [0.136, 2.233, 13.919], [3.522, 4.754, 17.344], [10.382, 1.253, 20.967], [7.632, 2.953, 17.402], [10.199, 9.996, 23.061], [9.528, 1.422, 22.708], [7.043, 10.498, 15.296], [10.418, 8.29, 20.967], [6.307, 6.451, 19.179], [9.295, 4.759, 22.575], [8.985, 10.044, 18.938], [6.398, 5.91, 14.905], [9.02, 6.61, 18.98], [6.261, 3.217, 19.01], [10.45, 4.834, 20.929], [2.787, 6.626, 22.946], [7.716, 4.573, 21.391], [4.999, 1.443, 18.931], [0.291, 3.084, 22.855], [8.161, 6.451, 23.036], [6.447, 10.03, 21.335], [1.071, 1.315, 17.276], [3.538, 1.406, 17.454], [5.13, 5.02, 20.947], [2.372, 3.072, 17.743], [5.256, 1.369, 21.099], [2.337, 10.175, 17.682], [3.931, 8.308, 22.456], [1.621, 3.08, 21.329], [4.906, 8.265, 18.806], [2.444, 8.335, 21.042], [1.332, 10.031, 21.412], [9.028, 3.062, 18.881], [3.983, 1.122, 22.709], [10.141, 1.278, 18.744], [8.75, 3.27, 15.555], [9.353, 8.1, 22.613], [0.101, 6.511, 22.917], [5.214, 8.298, 20.835], [2.521, 4.873, 21.101], [6.356, 10.214, 19.302], [5.508, 1.812, 23.717], [4.951, 4.798, 18.896], [6.307, 1.369, 17.373], [8.378, 3.031, 23.417], [6.657, 6.4, 21.518], [10.133, 4.872, 18.845], [7.766, 0.941, 21.987], [1.046, 2.988, 19.305], [4.05, 5.009, 22.61], [2.278, 6.432, 17.573], [8.87, 8.39, 16.924], [3.834, 9.994, 19.012], [3.731, 6.618, 18.998], [3.207, 3.086, 22.779], [8.824, 1.238, 17.084], [6.227, 8.48, 17.327], [1.03, 4.737, 17.383], [5.279, 6.838, 22.893], [2.461, 1.217, 21.187], [1.414, 6.535, 21.348], [7.472, 10.127, 17.363], [2.508, 9.643, 15.593], [5.739, 4.364, 23.397], [3.709, 3.11, 19.309], [8.929, 1.31, 14.383], [1.048, 10.14, 19.316], [10.083, 8.332, 18.79], [6.568, 2.878, 22.477], [8.564, 0.591, 12.545], [2.693, 2.992, 14.866], [10.079, 8.092, 15.067], [1.05, 6.522, 19.244], [2.06, 7.216, 15.45], [5.777, 4.815, 15.493], [1.45, 2.867, 11.515], [1.712, 0.771, 14.304], [4.835, 4.078, 14.866], [7.461, 6.663, 17.281], [4.637, 1.666, 14.958], [10.209, 10.196, 14.768], [6.18, 4.607, 16.826], [9.321, 4.487, 15.772], [1.015, 8.38, 17.435], [2.739, 8.318, 15.861], [3.538, 8.157, 17.016], [8.885, 4.946, 17.059], [4.071, 2.919, 14.916], [1.024, 4.228, 13.618]]}, "structure_after_r2SCAN": {"cell_angstrom": [10.5, 10.5, 29.0], "elements": "Si Si O O Si O Si O Si Si O O O O O O Si O O Si O O Si O O O O O Si O O O O Si O O Si Si O O Si O Si Si O O Si Si O O O O O O Si O O O O O O O Si O O Si O Si Si O O Si O O O O O O Hf O Hf O O O Hf O O O O O O O Hf O O Hf O O O Hf O Hf Hf Hf Hf O Hf O Hf Hf O Hf O O O O O Hf O O Hf Hf O O Hf Hf O O O O O O O O O Hf Hf O O O Hf O Hf Hf O O Dy O O B O Dy O Dy O O O B O B O O B Dy", "tags": "01010000111000011101111001001111111001100001110001010110001110011110111022211112211121111122122211112122122121122121211221212111121112221121111211111111111111111111", "positions_angstrom": [[4.026, 0.804, 6.252], [8.034, 4.505, 11.24], [7.85, 9.579, 5.406], [8.094, 5.677, 10.08], [6.425, 9.243, 6.164], [7.815, 1.216, 8.62], [9.622, 6.257, 6.082], [5.628, 2.714, 8.9], [5.014, 7.747, 11.002], [2.769, 2.539, 10.627], [1.775, 5.483, 12.094], [0.784, 2.546, 5.562], [5.471, 4.987, 5.613], [0.204, 5.222, 5.381], [9.85, 6.064, 7.7], [6.172, 7.576, 9.851], [6.821, 1.974, 9.662], [1.863, 10.031, 9.746], [6.724, 6.075, 7.674], [6.737, 6.172, 9.286], [10.311, 4.078, 9.522], [3.581, 3.88, 10.316], [10.378, 3.059, 10.75], [9.876, 7.841, 5.735], [8.093, 5.905, 5.572], [4.544, 9.301, 10.966], [2.8, 4.302, 5.501], [1.184, 4.244, 7.574], [6.709, 6.418, 13.314], [6.148, 0.806, 10.526], [1.459, 6.159, 9.478], [2.201, 2.063, 9.212], [9.832, 5.17, 14.616], [4.72, 4.022, 9.174], [5.669, 5.109, 9.83], [3.598, 0.368, 7.786], [8.024, 10.09, 8.53], [2.135, 6.527, 10.948], [5.683, 7.295, 12.419], [4.524, 2.376, 6.096], [1.084, 0.961, 5.865], [5.212, 10.276, 5.78], [9.383, 9.387, 5.976], [9.162, 0.221, 11.201], [9.514, 3.982, 11.842], [3.771, 1.478, 11.286], [1.238, 4.073, 5.962], [2.177, 0.593, 8.575], [4.113, 4.438, 7.753], [5.422, 0.221, 12.922], [6.049, 7.687, 5.766], [3.722, 6.826, 10.696], [2.629, 0.649, 5.384], [8.405, 9.777, 10.078], [5.666, 0.698, 14.444], [6.734, 9.429, 7.766], [9.28, 9.691, 7.581], [1.032, 0.646, 7.452], [7.498, 3.114, 10.6], [9.804, 1.586, 10.497], [1.506, 7.948, 11.353], [10.432, 10.447, 5.283], [4.257, 4.004, 6.196], [6.718, 1.919, 14.69], [7.203, 5.084, 12.488], [1.464, 9.541, 11.269], [10.416, 9.839, 11.649], [0.467, 5.274, 8.594], [4.913, 0.308, 11.428], [7.906, 7.229, 13.968], [2.29, 10.25, 12.438], [6.55, 6.152, 6.079], [4.584, 9.528, 22.546], [7.05, 8.109, 21.204], [2.034, 9.652, 22.659], [-0.015, 2.084, 13.731], [3.037, 4.449, 16.995], [9.739, 0.972, 20.599], [7.01, 2.56, 16.778], [9.557, 9.679, 22.702], [8.886, 1.105, 22.35], [6.343, 9.929, 15.143], [9.79, 7.976, 20.627], [5.686, 6.102, 18.847], [8.652, 4.442, 22.217], [8.411, 9.798, 18.658], [5.848, 5.77, 14.605], [8.382, 6.325, 18.75], [5.67, 2.872, 18.524], [9.808, 4.512, 20.558], [2.145, 6.309, 22.587], [7.074, 4.257, 21.033], [4.422, 1.118, 18.571], [-0.351, 2.768, 22.496], [7.518, 6.134, 22.677], [5.805, 9.713, 20.976], [0.531, 1.002, 16.909], [2.979, 1.04, 17.101], [4.518, 4.642, 20.606], [1.825, 2.753, 17.364], [4.613, 1.053, 20.741], [1.758, 9.834, 17.369], [3.289, 7.991, 22.098], [0.978, 2.764, 20.97], [4.298, 7.9, 18.487], [1.801, 8.018, 20.684], [0.69, 9.715, 21.053], [8.438, 2.807, 18.288], [3.34, 0.805, 22.35], [9.556, 1.02, 18.35], [8.692, 3.124, 15.383], [8.711, 7.784, 22.254], [-0.542, 6.194, 22.558], [4.583, 7.969, 20.5], [1.879, 4.556, 20.743], [5.736, 9.9, 18.971], [4.866, 1.495, 23.358], [4.386, 4.445, 18.578], [5.74, 0.982, 17.029], [7.736, 2.714, 23.058], [6.015, 6.083, 21.16], [9.528, 4.589, 18.464], [7.124, 0.624, 21.628], [0.443, 2.662, 18.93], [3.408, 4.692, 22.252], [1.734, 6.085, 17.264], [8.323, 8.126, 16.692], [3.22, 9.638, 18.693], [3.104, 6.269, 18.733], [2.565, 2.769, 22.421], [8.306, 0.845, 16.623], [5.66, 8.129, 17.072], [0.524, 4.4, 17.048], [4.637, 6.521, 22.534], [1.819, 0.9, 20.829], [0.772, 6.219, 20.989], [6.903, 9.746, 17.1], [2.051, 9.26, 15.292], [5.097, 4.048, 23.038], [3.116, 2.775, 18.953], [8.84, 1.202, 14.352], [0.443, 9.81, 18.954], [9.482, 8.035, 18.47], [5.926, 2.562, 22.119], [8.307, 0.668, 12.487], [2.306, 2.815, 14.878], [9.718, 7.892, 14.938], [0.426, 6.23, 18.871], [1.618, 6.839, 15.13], [5.333, 4.593, 15.103], [1.386, 2.876, 11.47], [1.517, 0.598, 14.188], [4.448, 3.796, 14.456], [6.909, 6.37, 16.969], [4.145, 1.388, 14.715], [9.944, 10.049, 14.619], [5.774, 4.31, 16.391], [9.089, 4.422, 15.464], [0.427, 8.04, 17.06], [2.286, 7.944, 15.554], [3.026, 7.772, 16.734], [8.585, 5.035, 16.61], [3.673, 2.68, 14.725], [0.908, 4.172, 13.536]]}, "notes_on_the_results": {"known_limit": "Where our DFT code holds a lanthanide's 4f shell in the core, it uses pslibrary's PAW files with an added f projector. That projector was set by agreement with VASP, so a repeat in VASP isn't wholly independent. "}, "run_times": ["melt and quench of 2 cells with the learned potential PET-MAD, 64 runs (164 atoms): 2,063 to 5,415 s each on 4 vCPUs (AMD EPYC, Intel Xeon).", "r²SCAN relaxation in our DFT code, 128 runs (164 atoms): 121 to 945 s each on 16 vCPUs (AMD EPYC, Intel Xeon).", "HSE06 single point in our DFT code, 4 runs (164 atoms): 488 to 1,310 s each on 16 vCPUs (AMD EPYC, Intel Xeon)."]}